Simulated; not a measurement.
{"formula": "Ba3La4O9", "space_group": "R3", "property": "Seebeck coefficient against doping and temperature", "of": {"carriers": "holes"}, "method": {"name": "Boltzmann equation at a constant relaxation time, on r²SCAN's bands with spin–orbit coupling", "program": "The DFT code and BoltzTraP2 26.3.1", "known_error": "In our only tests with gaps over 1 eV in r²SCAN, on three oxides and TiCoSb, whose gaps reach 2.2 eV, it fell short of all 14 measured coefficients, typically by a third. Our checks add no k-points between the lines that a note describes, so a value can occasionally be off by several times what they show, above all where many bands cross near an edge, as in a supercell."}, "notes": ["Each mass is that of one parabolic band with as many holes and the same conductivity or Seebeck coefficient.", "The values without an axis are for grains of all orientations side by side.", "While one sign of carrier conducts, the coefficient depends on how the relaxation time changes with energy, and not on its length. The second set of values has scattering in proportion to the density of states, which in doped crystals missed measurements by more, nearly always falling short, and sometimes had the wrong sign.", "Doping only moves the Fermi level in the static crystal's bands, which is crude at 10²¹ per cm³. Phonon drag and polarons are left out, and whether the crystal can be so doped or so heated isn't calculated.", "The remaining notes are on the crystal's structure and ground state.", "The gap in r²SCAN is typically 20 to 30% too narrow, by our tests."], "caution": "Some of these results are doubtful; see the notes after them.", "values": {"net_doping_per_cm3": [1e+18, 1e+19, 1e+20, 1e+21], "seebeck_coefficient_microvolt_per_K": {"300 K": [680, 482, 290, 123], "600 K": [764, 565, 368, 174], "900 K": [800, 601, 403, 205]}, "seebeck_coefficient_with_scattering_by_density_of_states_microvolt_per_K": {"300 K": [589, 391, 200, 53], "600 K": [698, 500, 303, 122], "900 K": [753, 555, 357, 166]}, "seebeck_coefficient_by_axis_microvolt_per_K": {"a": {"300 K": [675, 477, 283, 110], "600 K": [751, 553, 355, 161], "900 K": [788, 589, 391, 193]}, "c": {"300 K": [697, 499, 312, 156], "600 K": [791, 593, 395, 200], "900 K": [821, 623, 424, 226]}}, "conductivity_over_relaxation_time_1e18_per_ohm_m_s": {"300 K": [0.0076, 0.076, 0.74, 6.3], "600 K": [0.0051, 0.051, 0.5, 4.4], "900 K": [0.0036, 0.036, 0.36, 3.3]}, "conductivity_over_relaxation_time_by_axis_1e18_per_ohm_m_s": {"a": {"300 K": [0.0085, 0.085, 0.83, 6.7], "600 K": [0.0052, 0.052, 0.51, 4.3], "900 K": [0.0035, 0.035, 0.35, 3.1]}, "c": {"300 K": [0.0058, 0.058, 0.57, 5.5], "600 K": [0.0048, 0.048, 0.48, 4.5], "900 K": [0.0039, 0.039, 0.38, 3.6]}}, "fermi_level_below_the_valence_band_top_eV": {"300 K": [-0.14, -0.08, -0.01, 0.07], "600 K": [-0.34, -0.23, -0.1, 0.03], "900 K": [-0.57, -0.4, -0.22, -0.03]}, "conductivity_mass_in_electron_masses": {"300 K": [3.7, 3.7, 3.8, 4.5], "600 K": [5.5, 5.6, 5.6, 6.4], "900 K": [7.7, 7.7, 7.8, 8.6]}, "seebeck_mass_in_electron_masses": {"300 K": [4.2, 4.3, 4.4, 4.7], "600 K": [4.1, 4.1, 4.0, 3.8], "900 K": [3.6, 3.6, 3.5, 3.4]}, "highest_power_factor_over_relaxation_time_1e10_W_per_m_K2_s": {"300 K": 10, "600 K": 13, "900 K": 14}, "doping_at_that_power_factor_per_cm3": {"300 K": 7e+20, "600 K": 9e+20, "900 K": 1e+21}, "seebeck_coefficient_at_that_power_factor_microvolt_per_K": {"300 K": 152, "600 K": 187, "900 K": 205}, "gap_of_these_bands_eV": 3.28}, "structure": {"cell": {"a": 6.364, "c": 27.08}, "sites": [["Ba", "3a", 0, 0, 0], ["Ba", "3a", 0, 0, 0.1722], ["Ba", "3a", 0, 0, 0.5729], ["La", "3a", 0, 0, 0.305], ["La", "3a", 0, 0, 0.4324], ["La", "3a", 0, 0, 0.7401], ["La", "3a", 0, 0, 0.8691], ["O", "9b", 0.0183, 0.6154, 0.0333], ["O", "9b", 0.0732, 0.3376, 0.92], ["O", "9b", 0.0776, 0.7357, 0.4791]], "relaxed_in": "r²SCAN", "starting_structure": "a calculated one from the Alexandria database"}, "ground_state": {"method": "r²SCAN", "program": "dft", "energy_above_hull_meV_per_atom": 55, "magnetic_order": "none"}, "notes_on_the_results": {"notes": ["The bands have a gap of 3.28 eV, against a gap of 3.33 eV without spin–orbit coupling. r²SCAN puts empty f bands too low and filled ones too high, so these results would be unreliable if the narrow f bands of La lay near a band edge, which this calculation doesn't tell.", "Within 0.3 eV of their top, the valence bands have maxima at Γ (one valley), at the zone-boundary point k = (0, 0.5, 1) (3 valleys, 0.06 eV lower), at a point near k = (0, 0, 0.38) (2 valleys, in one spin–orbit branch, 0.09 eV lower), at Γ (one valley, in one spin–orbit branch, 0.11 eV lower) and further off at other points. Here k is in the reciprocal axes of the conventional cell. Valleys with a barrier of under 15 meV between them count as one. Where the coupling parts the spins, a valley that is named for a point may lie beside it. Where two bands cross, the interpolation can make the crossing look like a valley.", "The sums count the calculated bands' states within 1.2 eV of the band edges, with BoltzTraP2's limit on the Fermi function's argument (fd._FD_XMAX) set to 60. For the second set, our script finds the mean squared velocity at each energy in bins of 0.005 meV, on up to eight randomly shifted k-meshes.", "BoltzTraP2 interpolated the bands from 217 k-points that symmetry leaves distinct, and misses further points near the edges by about 1 meV. The crystal's lattice planes lie up to 9.0 Å apart, so each k-point near a band edge was put on a line of 16 across the zone, at right angles to those planes. As a check, the sums were repeated with lines of half as many, and with a Fourier series that is smoother from one line to the next, each time with other random shifts. That changes the given tables of Seebeck coefficients and conductivities by 4% or less, with a coefficient's size taken as at least 86 μV/K and at most 500.", "The highest power factor is sought among the dopings of 10¹⁷ to 10²¹ per cm³ that give the coefficient the carriers' own sign, and leave the Fermi level within 0.5 eV of the gap. At 900 K it is still rising at one of those limits."]}, "run_times": {"this_property": ["r²SCAN+SOC single point with band energies, 2 runs (16 atoms, 32 k-points): 33 s (bands at 35 k-points) and 54 s (bands at 45 k-points) on 16 vCPUs.", "r²SCAN+SOC single point with band energies (16 atoms, 32 k-points, bands at 167 k-points): 2.8 min on 16 vCPUs (Intel Xeon).", "BoltzTraP2, band interpolation and Boltzmann transport, 3 runs (16 atoms, 38 bands): from 40 s to 46 s (both of those: 217 irreducible k-points) on 4 vCPUs (Intel Xeon), summing to 2.1 min.", "BoltzTraP2, band interpolation and search for valleys (16 atoms, 38 bands, 56 irreducible k-points): 2 s on 4 vCPUs (Intel Xeon).", "Together these used 77 vCPU-minutes."]}}